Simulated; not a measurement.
{"series": "Ions by the loss of Br from CCl2BrX, in the gas", "what_changes": "the ligand X", "about": "These values are gathered from the members' own records, and the series may have further members that aren't given here. A pair of members is compared in the methods that have both. The methods disagree on it if two put it in opposite orders, each by more than any stated margin, and it's otherwise too close to tell if one is within that margin. Signs are counted likewise. A percentage is null where the mean size is within the margin. Agreement between methods doesn't show that they're right.", "quantities": [{"quantity": "the threshold at 0 K of dissociative attachment, with the electron on what is lost, in eV", "methods_and_checks": ["A threshold is the least energy that an electron has to bring for the parts at rest, with no barrier or resonance calculated, and a negative one means that the step gives out energy. Single points in PySCF, in a triple-zeta basis with diffuse functions (quadruple zeta for CCSD(T)), on ωB97X-D3(BJ) structures, with a shared spin–orbit shift and, unless the value is vertical, zero-point energy. A member may never have been made. Each ion has the lowest form that any start reached. Other isomers weren't searched for, and may lie lower. Thresholds of attachment aren't checked against measurements."], "members": [{"member": "e⁻ + CHCl2Br → CHCl2 + Br⁻ (X = H)", "ωB97M-V": -0.79, "PBE0-D3(BJ)": -0.84, "r²SCAN-D4": -0.98, "B2GP-PLYP-D3(BJ)": -0.8, "CCSD(T)": -0.77}, {"member": "e⁻ + CFCl2Br → CFCl2 + Br⁻ (X = F)", "ωB97M-V": -0.75, "PBE0-D3(BJ)": -0.84, "r²SCAN-D4": -0.94, "B2GP-PLYP-D3(BJ)": -0.8, "CCSD(T)": -0.75}, {"member": "e⁻ + CCl2BrI → CCl2I + Br⁻ (X = I)", "ωB97M-V": -1.06, "PBE0-D3(BJ)": -1.14, "r²SCAN-D4": -1.28, "B2GP-PLYP-D3(BJ)": -1.04, "CCSD(T)": -1.04}], "agreement": {"margin": 0.05, "all methods": {"on_each_member's_sign": {"agree": 3, "disagree": 0}, "on_each_pair's_order": {"agree": 2, "disagree": 0, "too_close_to_tell": 1}}, "PBE0-D3(BJ) against ωB97M-V": {"on_each_member's_sign": {"agree": 3, "disagree": 0}, "on_each_pair's_order": {"agree": 2, "disagree": 0, "too_close_to_tell": 1}, "mean_difference": -0.0733, "mean_absolute_difference_as_percent_of_the_mean_size": 8.5, "mean_absolute_difference_in_changes_between_members_as_percent_of_their_mean_size": 12.9}, "r²SCAN-D4 against ωB97M-V": {"on_each_member's_sign": {"agree": 3, "disagree": 0}, "on_each_pair's_order": {"agree": 2, "disagree": 0, "too_close_to_tell": 1}, "mean_difference": -0.2, "mean_absolute_difference_as_percent_of_the_mean_size": 23.1, "mean_absolute_difference_in_changes_between_members_as_percent_of_their_mean_size": 9.7}, "B2GP-PLYP-D3(BJ) against ωB97M-V": {"on_each_member's_sign": {"agree": 3, "disagree": 0}, "on_each_pair's_order": {"agree": 2, "disagree": 0, "too_close_to_tell": 1}, "mean_difference": -0.0133, "mean_absolute_difference_as_percent_of_the_mean_size": 3.1, "mean_absolute_difference_in_changes_between_members_as_percent_of_their_mean_size": 22.6}, "CCSD(T) against ωB97M-V": {"on_each_member's_sign": {"agree": 3, "disagree": 0}, "on_each_pair's_order": {"agree": 2, "disagree": 0, "too_close_to_tell": 1}, "mean_difference": 0.0133, "mean_absolute_difference_as_percent_of_the_mean_size": 1.5, "mean_absolute_difference_in_changes_between_members_as_percent_of_their_mean_size": 6.5}}}, {"quantity": "the threshold at 0 K of dissociative ionisation, in eV", "methods_and_checks": ["A threshold is the least energy that an electron has to bring for the parts at rest, with no barrier or resonance calculated, and a negative one means that the step gives out energy. Single points in PySCF, in a triple-zeta basis with diffuse functions (quadruple zeta for CCSD(T)), on ωB97X-D3(BJ) structures, with a shared spin–orbit shift and, unless the value is vertical, zero-point energy. A member may never have been made. Each ion has the lowest form that any start reached. Other isomers weren't searched for, and may lie lower. The check that follows covers only the members that are marked as within it. On 16 measured thresholds of dissociative ionisation (of halomethanes, three hydrides and three carbonyls), ωB97M-V is off by a mean of 0.25 eV (2.1%), which passes the limit of 3% that was set beforehand, as do its trends."], "members": [{"member": "e⁻ + CFCl2Br → CFCl2⁺ + Br + 2 e⁻ (X = F)", "note": "It's within the check.", "ωB97M-V": 10.58, "PBE0-D3(BJ)": 10.65, "r²SCAN-D4": 10.61, "B2GP-PLYP-D3(BJ)": 10.61, "CCSD(T)": 10.72}, {"member": "e⁻ + CCl2BrI → CCl2I⁺ + Br + 2 e⁻ (X = I)", "note": "It's within the check.", "ωB97M-V": 9.96, "PBE0-D3(BJ)": 9.95, "r²SCAN-D4": 9.84, "B2GP-PLYP-D3(BJ)": 9.94, "CCSD(T)": 10.04}], "agreement": {"margin": 0.05, "all methods": {"on_each_member's_sign": {"agree": 2, "disagree": 0}, "on_each_pair's_order": {"agree": 1, "disagree": 0}}, "PBE0-D3(BJ) against ωB97M-V": {"on_each_member's_sign": {"agree": 2, "disagree": 0}, "on_each_pair's_order": {"agree": 1, "disagree": 0}, "mean_difference": 0.03, "mean_absolute_difference_as_percent_of_the_mean_size": 0.4, "mean_absolute_difference_in_changes_between_members_as_percent_of_their_mean_size": 12.9}, "r²SCAN-D4 against ωB97M-V": {"on_each_member's_sign": {"agree": 2, "disagree": 0}, "on_each_pair's_order": {"agree": 1, "disagree": 0}, "mean_difference": -0.045, "mean_absolute_difference_as_percent_of_the_mean_size": 0.7, "mean_absolute_difference_in_changes_between_members_as_percent_of_their_mean_size": 24.2}, "B2GP-PLYP-D3(BJ) against ωB97M-V": {"on_each_member's_sign": {"agree": 2, "disagree": 0}, "on_each_pair's_order": {"agree": 1, "disagree": 0}, "mean_difference": 0.005, "mean_absolute_difference_as_percent_of_the_mean_size": 0.2, "mean_absolute_difference_in_changes_between_members_as_percent_of_their_mean_size": 8.1}, "CCSD(T) against ωB97M-V": {"on_each_member's_sign": {"agree": 2, "disagree": 0}, "on_each_pair's_order": {"agree": 1, "disagree": 0}, "mean_difference": 0.11, "mean_absolute_difference_as_percent_of_the_mean_size": 1.1, "mean_absolute_difference_in_changes_between_members_as_percent_of_their_mean_size": 9.7}}}, {"quantity": "the threshold at 0 K of dissociative attachment, with the electron on what remains, in eV", "methods_and_checks": ["A threshold is the least energy that an electron has to bring for the parts at rest, with no barrier or resonance calculated, and a negative one means that the step gives out energy. Single points in PySCF, in a triple-zeta basis with diffuse functions (quadruple zeta for CCSD(T)), on ωB97X-D3(BJ) structures, with a shared spin–orbit shift and, unless the value is vertical, zero-point energy. A member may never have been made. Each ion has the lowest form that any start reached. Other isomers weren't searched for, and may lie lower. Thresholds of attachment aren't checked against measurements."], "members": [{"member": "e⁻ + CFCl2Br → CFCl2⁻ + Br (X = F)", "ωB97M-V": 0.42, "PBE0-D3(BJ)": 0.59, "r²SCAN-D4": 0.46, "B2GP-PLYP-D3(BJ)": 0.48, "CCSD(T)": 0.43}, {"member": "e⁻ + CCl2BrI → CCl2I⁻ + Br (X = I)", "ωB97M-V": 0.03, "PBE0-D3(BJ)": 0.1, "r²SCAN-D4": -0.06, "B2GP-PLYP-D3(BJ)": 0.09, "CCSD(T)": -0.01}], "agreement": {"margin": 0.05, "all methods": {"on_each_member's_sign": {"agree": 1, "disagree": 1}, "on_each_pair's_order": {"agree": 1, "disagree": 0}}, "PBE0-D3(BJ) against ωB97M-V": {"on_each_member's_sign": {"agree": 1, "disagree": 0, "too_close_to_tell": 1}, "on_each_pair's_order": {"agree": 1, "disagree": 0}, "mean_difference": 0.12, "mean_absolute_difference_as_percent_of_the_mean_size": 53.3, "mean_absolute_difference_in_changes_between_members_as_percent_of_their_mean_size": 25.6}, "r²SCAN-D4 against ωB97M-V": {"on_each_member's_sign": {"agree": 1, "disagree": 0, "too_close_to_tell": 1}, "on_each_pair's_order": {"agree": 1, "disagree": 0}, "mean_difference": -0.025, "mean_absolute_difference_as_percent_of_the_mean_size": 28.9, "mean_absolute_difference_in_changes_between_members_as_percent_of_their_mean_size": 33.3}, "B2GP-PLYP-D3(BJ) against ωB97M-V": {"on_each_member's_sign": {"agree": 1, "disagree": 0, "too_close_to_tell": 1}, "on_each_pair's_order": {"agree": 1, "disagree": 0}, "mean_difference": 0.06, "mean_absolute_difference_as_percent_of_the_mean_size": 26.7, "mean_absolute_difference_in_changes_between_members_as_percent_of_their_mean_size": 0.0}, "CCSD(T) against ωB97M-V": {"on_each_member's_sign": {"agree": 1, "disagree": 0, "too_close_to_tell": 1}, "on_each_pair's_order": {"agree": 1, "disagree": 0}, "mean_difference": -0.015, "mean_absolute_difference_as_percent_of_the_mean_size": 11.1, "mean_absolute_difference_in_changes_between_members_as_percent_of_their_mean_size": 12.8}}}]}